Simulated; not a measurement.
{"film": "amorphous InGaZnO₄ of low density (5.53 g/cm³)", "defect": "one added H", "method": "Plane-wave PAW DFT in VASP 6.6.1, with the potentials In_d, Ga_d_GW, Zn, O and H, at 450 eV, in a periodic amorphous cell of about 72 metal atoms, made self-consistent at the one k-point (¼, ¼, ¼). Each run begins with a rough one in PBEsol, which in a charged cell gives a BRMIX warning, as it starts from neutral atoms. Every run is a single point at a structure that r²SCAN relaxed in our DFT code, in a cell that a learned potential had quenched. A defect's structure is a minimum from a search about one site. It needn't be the lowest there, nor its charge the stable one. The cell has one defect for about 100 O, and a uniform background cancels any charge. Its O are matched to the perfect film's by the least movement, which also names any vacant site, and a distance from the defect is from the nearest of that site and its H. The O K edge is the absorption of X-rays by one O's 1s electron, in the dipole approximation, as the mean of three polarisations. The cell is made self-consistent, without spin, with a whole 1s electron or half of one taken from that O and from the cell, in the meta-GGA r²SCAN or LAK. With that density held, the empty levels are found at four special k-points. A line's energy is its level, plus the cost in total energy of the whole hole in the same functional, plus one constant for each method, which puts crystalline ZnO's highest peak at 537.6 eV, the median of seven published spectra, which span 1.1 eV. Lines are Gaussians, 1 eV wide at half height, and there are no vibrations or excitations of a second electron. Everything is for 528 to 548 eV. The edge is where the cross-section first reaches 0.25 Mb, the mean energy is weighted by it, and a peak is a maximum that stands out by 3% of the highest. An initial-state shift is the depth of r²SCAN's 1s level with no hole, less the mean in the perfect cell. For that, the levels of the half of the atoms that lie furthest from the defect are aligned with the perfect cell's. The O is the hydroxyl's, or at a vacancy the one within 4 Å whose level the vacancy changes most, up or down. It's compared with the O at the same site of the perfect film. A film's spectrum would be the mean over all its O. The initial-state shifts aren't corrected for the charged defect's periodic images or background. In, Ga and Zn count as bonded to O within 2.65, 2.35 and 2.5 Å, and to H within 2.45, 2.2 and 2.25, and H to O within 1.3.", "film's_making": "The film is modelled by 8 cubic, periodic and stoichiometric cells of 168 atoms, with no surface and no hydrogen of their own. A learned potential cooled each from a melt, at 10 K/ps from 1,900 to 700 K, in a swollen box that it then released, which left it less dense, with wider voids. r²SCAN relaxed the cells to zero pressure, though a cube keeps a shear stress of about 1 GPa, and aged them: it put a vacancy (neutral, and +2) or a proton at each O, or a hydride beside each metal atom, relaxed, undid that and relaxed again, and kept any form that was over 0.04 eV lower with no O–O or metal–metal bond. A wider search can still find lower ones. A sputtered or ALD film isn't made so, and its structure may differ.", "known_errors": "At three sites in r²SCAN with a whole hole, a 3×3×3 mesh in place of the four k-points changed the cross-section by 1% on average, and moved the edge and peaks by at most 0.1 eV, though a faint peak can come or go. No larger cell was tried, and no second code has repeated a spectrum.", "lab_check": "Six measured peaks of crystalline β-Ga₂O₃, In₂O₃ and Mg(OH)₂ were compared with our nearest ones. On the scale that we had fixed beforehand, from the highest peaks of ZnO and MgO, r²SCAN's with a whole hole were 1.0 eV off on average, or 30% of the peaks' spacing, which misses our bar of 15%. That matched different peaks of MgO, so after seeing the spectra we set the scale here on ZnO alone. On it the miss is 0.5 eV (15%) with a whole hole in either functional, which is no fresh test. Half a hole does as well on the oxides, but gives no separate first peak in the hydroxide. The heights weren't checked, and we found no measured spectrum of a film like these or of a defect.", "series": "O K edges: added H atoms in amorphous InGaZnO₄ of low density (5.53 g/cm³)", "cell": {"name": "cell 8, site 85, from a later search", "atoms_with_no_defect": "In24 Ga24 Zn24 O96", "side_Å": 13.19, "film's_density_g/cm³": 5.53}, "charge": "+1", "hydrogen_is": "a hydroxyl", "atoms_within_4_Å_of_the_defect_or_described_below,_by_their_numbers_in_this_cell,_xyz_in_Å": "H 168: 0.00 0.00 0.00; O 154: 0.23 0.98 0.00; O 95: -0.02 -1.63 -0.19; Ga 26: 1.93 0.74 0.93; Zn 63: -0.59 1.42 -1.75; Zn 59: 1.88 -1.94 -0.50; Ga 30: -0.75 -2.36 1.35; O 107: 2.84 -0.15 -0.39; O 163: 1.77 -0.57 2.21; In 4: -1.32 -1.81 -1.94; O 116: -0.77 -0.11 -2.97; O 72: -2.02 -1.31 2.13; Zn 69: -1.76 0.48 2.75; O 117: -0.23 1.55 3.18; O 81: -2.96 -1.86 -0.63; O 85: -3.06 1.22 1.50; Zn 57: 0.40 3.02 2.02; O 98: 2.20 2.36 1.75; O 153: -2.57 2.17 -1.55; O 131: -1.13 3.61 0.90; Zn 64: 1.16 0.28 3.77; In 15: -3.79 -0.69 1.00", "O": "atom 154", "is": "a hydroxyl's O", "neighbours_(and_how_many_O_each_metal_has)": "Ga at 1.95 Å (4 O), Zn at 1.98 Å (4 O); H at 1.002 Å", "from_the_defect_Å": 1.0, "in_the_perfect_film": "Ga at 1.84 Å (4 O), Zn at 1.89 Å (4 O), Zn at 1.95 Å (4 O)", "moved_from_there_Å": 0.44, "initial-state_shift_in_r²SCAN_eV": 0.67, "of_which_the_change_from_the_perfect_film_eV": 0.69, "absorption_in_the_perfect_film": {"cross-section_in_Mb_at_every_0.5_eV_from_528_eV": {"r²SCAN, whole hole": "0.00 0.00 0.00 0.00 0.00 0.00 0.02 0.08 0.18 0.34 0.56 0.75 0.83 0.92 1.13 1.31 1.14 0.91 0.81 0.75 0.74 0.70 0.59 0.48 0.41 0.35 0.36 0.38 0.37 0.37 0.39 0.40 0.38 0.35 0.35 0.35 0.35 0.34 0.33 0.33 0.34", "r²SCAN, half a hole": "0.00 0.00 0.00 0.00 0.00 0.02 0.06 0.12 0.20 0.32 0.44 0.51 0.58 0.73 1.02 1.34 1.33 1.18 1.08 1.04 1.02 0.95 0.83 0.71 0.55 0.49 0.50 0.48 0.47 0.47 0.49 0.49 0.45 0.43 0.42 0.41 0.39 0.37 0.36 0.36 0.37", "LAK, whole hole": "0.00 0.00 0.00 0.00 0.00 0.01 0.03 0.10 0.22 0.40 0.61 0.75 0.82 0.94 1.13 1.25 1.09 0.90 0.80 0.73 0.68 0.63 0.54 0.45 0.39 0.35 0.36 0.37 0.35 0.35 0.37 0.39 0.37 0.35 0.35 0.35 0.35 0.34 0.31 0.31 0.32"}, "peaks_in_eV_(and_Mb)": {"r²SCAN, whole hole": "535.5 (1.31), 543.4 (0.40)", "r²SCAN, half a hole": "535.7 (1.38)", "LAK, whole hole": "535.5 (1.25), 543.5 (0.39)"}, "edge_eV": {"r²SCAN, whole hole": 532.24, "r²SCAN, half a hole": 532.23, "LAK, whole hole": 532.09}, "mean_energy_eV": {"r²SCAN, whole hole": 538.46, "r²SCAN, half a hole": 538.84, "LAK, whole hole": 538.37}}, "absorption_with_the_defect": {"cross-section_in_Mb_at_every_0.5_eV_from_528_eV": {"r²SCAN, whole hole": "0.00 0.00 0.00 0.00 0.00 0.00 0.00 0.00 0.01 0.05 0.16 0.34 0.49 0.58 0.61 0.68 0.83 1.14 1.35 1.18 1.01 1.03 1.29 1.49 1.23 0.82 0.51 0.40 0.39 0.35 0.31 0.30 0.29 0.30 0.31 0.31 0.33 0.34 0.34 0.37 0.41", "r²SCAN, half a hole": "0.00 0.00 0.00 0.00 0.00 0.00 0.00 0.01 0.03 0.09 0.18 0.26 0.35 0.39 0.44 0.54 0.63 0.86 1.19 1.24 1.09 0.89 0.85 1.03 1.34 1.53 1.31 1.03 0.83 0.68 0.56 0.45 0.40 0.39 0.37 0.39 0.40 0.38 0.40 0.44 0.46", "LAK, whole hole": "0.00 0.00 0.00 0.00 0.00 0.00 0.00 0.00 0.02 0.06 0.17 0.34 0.47 0.55 0.58 0.67 0.86 1.18 1.35 1.16 0.99 0.99 1.25 1.46 1.22 0.80 0.51 0.39 0.37 0.34 0.30 0.29 0.29 0.29 0.31 0.31 0.32 0.34 0.35 0.38 0.41"}, "peaks_in_eV_(and_Mb)": {"r²SCAN, whole hole": "537.0 (1.35), 539.4 (1.49)", "r²SCAN, half a hole": "537.3 (1.26), 540.5 (1.53)", "LAK, whole hole": "536.9 (1.35), 539.5 (1.46)"}, "edge_eV": {"r²SCAN, whole hole": 533.26, "r²SCAN, half a hole": 533.44, "LAK, whole hole": 533.25}, "mean_energy_eV": {"r²SCAN, whole hole": 539.28, "r²SCAN, half a hole": 540.04, "LAK, whole hole": 539.28}}, "change_from_the_perfect_film_eV": {"edge": {"r²SCAN, whole hole": 1.02, "r²SCAN, half a hole": 1.21, "LAK, whole hole": 1.16}, "mean energy": {"r²SCAN, whole hole": 0.81, "r²SCAN, half a hole": 1.2, "LAK, whole hole": 0.91}}, "run_times": ["r²SCAN ground state, with core levels and field gradients, in VASP, 2 runs (168 to 169 atoms): 559 to 925 s each on 16 vCPUs (AMD EPYC).", "r²SCAN single point with a core hole, and its absorption at that density, in VASP, 2 runs (168 to 169 atoms): 2,285 to 3,203 s each on 16 vCPUs (AMD EPYC).", "r²SCAN single point with half a core hole, and its absorption at that density, in VASP, 2 runs (168 to 169 atoms): 2,367 to 2,539 s each on 16 vCPUs (AMD EPYC, Intel Xeon).", "LAK single point with a core hole, and its absorption at that density, in VASP, 2 runs (168 to 169 atoms): 2,184 to 2,461 s each on 16 vCPUs (AMD EPYC, Intel Xeon).", "LAK ground state, with core levels and field gradients, in VASP, 2 runs (168 to 169 atoms): 836 to 1,311 s each on 16 vCPUs (AMD EPYC, Intel Xeon)."]}